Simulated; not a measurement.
{"formula": "LaAgSi2", "space_group": "P2_1/m", "property": "orbital make-up of the electronic states", "method": {"name": "r²SCAN, with Löwdin's projections of the states", "program": "our DFT code", "known_error": "In our tests on 61 crystals, our DFT code and VASP agreed within 0.05 eV on a centre and 1 point on a share nine times in ten, but another choice of orbitals often changes a share by 10 to 60% of itself, and typically moves a centre by 0.1 eV, or by 0.3 for an early metal's d and 0.7 for a metal's p."}, "notes": ["Our DFT code projects the states on free atoms' orbitals, made orthogonal by Löwdin's method, and our own script averages over energy, so counts and shares are approximate.", "A shell's centre is the mean energy of the middle 80% of its filled states, over all its element's atoms, and its marks are the means around their 10% and 90% points. Its count includes its share of the bonds, so a formally empty shell has one too.", "Energies are from the Fermi level, and states are counted down to −12 eV, or −17 for La 5d and Si 3p. A shell may have gaps between its marks, so its centre is a mean and needn't be a level. Weight in a distant band can pull a mark far out, and the centre too.", "Densities of states are of both spins, and are converged to about 5%, except beside narrow peaks and in dips. Those at the Fermi level are averaged over about 0.1 eV, so beside a steep edge they take in its tail.", "The rest of the states lies in shells that aren't named, such as most elements' outer s, or in no orbital, as between the atoms. Most metals' empty p shells aren't projected on, so their neighbours' counts and shares take in part of that weight.", "The d shell of La is wide enough to take in part of the neighbours' states, so its weight in the filled states and at the Fermi level can be too high.", "The f shell of La is empty in the free atom, so its count is mixed in from other states, and its weight in the filled states and at the Fermi level depends much on the projection."], "values": {"filled_shells": {"La 5d": {"electrons_per_atom": 2.3, "centre_eV": -2.65, "lower_mark_eV": -7.7, "upper_mark_eV": -0.5}, "La 4f": {"electrons_per_atom": 0.2, "centre_eV": -1.98, "lower_mark_eV": -6.1, "upper_mark_eV": -0.3}, "Ag 4d": {"electrons_per_atom": 9.7, "centre_eV": -5.94, "lower_mark_eV": -6.8, "upper_mark_eV": -4.4}, "Si 3p": {"electrons_per_atom": 2.9, "centre_eV": -3.62, "lower_mark_eV": -7.6, "upper_mark_eV": -1.2}}, "states_at_the_fermi_level_per_eV_per_atom": 0.33, "mean_states_per_eV_per_atom_in_ranges_from_the_fermi_level": {"−1.5 to 0 eV": 0.33, "−0.3 to 0 eV": 0.26, "0 to 0.3 eV": 0.35, "0 to 1.5 eV": 0.51}, "shares_at_the_fermi_level_percent": {"La 5d": 39, "Si 3p": 30, "La 4f": 8, "Ag 4d": 4, "the rest": 19}, "states_at_the_fermi_level_per_eV_per_atom_of_its_element": {"La 5d": 0.51, "La 4f": 0.11, "Ag 4d": 0.049, "Si 3p": 0.2}}, "structure": {"cell": {"a": 4.583, "b": 4.032, "c": 9.179, "beta": 99.66}, "sites": [["La", "2e", 0.0589, 0.25, 0.1913], ["Ag", "2e", 0.4072, 0.25, 0.6505], ["Si", "2e", 0.4727, 0.25, 0.9302], ["Si", "2e", 0.8511, 0.25, 0.5162]], "relaxed_in": "r²SCAN", "starting_structure": "a calculated one from the Alexandria database"}, "ground_state": {"method": "r²SCAN", "program": "our DFT code", "energy_above_hull_meV_per_atom": 77, "magnetic_order": "none"}, "notes_on_the_results": {"notes": ["Within 1.5 eV of the Fermi level the density of states, per eV and atom and averaged over about 0.1 eV, is highest (0.96) at the upper end of that range. Within 1.5 eV of the Fermi level it is lowest (0.24) at −0.20 eV.", "The remaining notes are on the crystal's structure and ground state.", "The crystal lies 77 meV per atom above another structure of this formula, one from the Materials Project in space group Cmcm."]}, "run_times": {"this_property": ["Our DFT code, r²SCAN single point with density of states (8 atoms, 288 k-points, 1,920-point k-mesh for the density of states): 31 s on 16 vCPUs (Intel Xeon)."]}}